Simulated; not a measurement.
{"material": "amorphous Hf₈₉La₁₁ oxynitride with 5% N", "family": "amorphous high-κ oxides", "design": {"base": "Hf", "second": "La", "second_percent": 11, "third": null, "third_percent": 0, "fourth": null, "fourth_percent": 0, "nitrogen": 5}, "nominal_atomic_percent": {"Hf": 30.72, "La": 3.8, "N": 3.27, "O": 62.21}, "method": "One cell of this glass, which learned potentials quenched from the melt and DFT then relaxed. One cell's values scatter about the glass's. Springs kept the hot anions from pairing. So fast a quench leaves more disorder than a real glass has, and the composition may really crystallise or unmix. VASP then calculated the cells in r²SCAN+rVV10 at one k-point, without spin. A learned potential proposes how the ions follow a strain or a field, and directions in which it slides are pinned. That can leave one cell's modulus a fifth too high. The moduli are Voigt's averages, an upper bound. Neighbours are counted within 1.32 times the cation's usual distance to its three nearest anions, and their means are over the cations. The mean bond length averages each kind of bond's median. The formation energy is from the elements' crystals and molecules, with no correction. The electrons' responses are plain r²SCAN's. The spectrum is of independent electrons on a finer mesh, with the empty bands raised by HSE06's shift. Tauc's line is fitted where α is 30,000 to 200,000 per cm, and no gap is given where it ends well below the cells' lowest transitions. The index is at 633 nm, from ε∞ in a finite field, with that spectrum's dispersion.", "check_against_measurements": {"summary": "Against measurements on dense films and bulk glasses of oxides and oxynitrides, this method's mean error, and its root-mean-square error in a change, were: density 1% low and 5% (45 cases); Young's modulus 18% low and 21% (29 cases); index 1% high and 3% (34 cases); dielectric constant κ 3% low and 37% (76 cases); Tauc gap 13% low and 23% (31 cases, and 1 with no value). Over amorphous materials of all sorts, they were 1% high and 2% for 50 bond lengths, and 1% high and 13% for 53 coordination numbers. No formation energy or thermal conductivity was compared.", "properties": {"density": {"bar": "met", "least_change_taken_as_resolved": "12%"}, "Young's modulus": {"bar": "missed, with an error in a change of 21% (23% among films), against a bar of 11% and 64% for predicting no change", "least_change_taken_as_resolved": "26%"}, "refractive index": {"bar": "missed, with an error in a change of 4.1% among films, against a bar of 3.5% and 19% for predicting no change", "least_change_taken_as_resolved": "7%"}, "dielectric constant κ": {"bar": "missed, with an error in a change of 37% (45% among films), against a bar of 15% and 90% for predicting no change", "least_change_taken_as_resolved": "57%"}, "Tauc gap": {"bar": "missed, with an error in a change of 23%, against a bar of 9% and 39% for predicting no change", "least_change_taken_as_resolved": "26%"}, "mean bond length": {"bar": "missed, with an error in a change of 2.7% among films, against a bar of 2% and 22% for predicting no change", "least_change_taken_as_resolved": "4%"}, "mean coordination number": {"bar": "missed, with an error in a change of 13% (15% among films), against a bar of 10% and 69% for predicting no change", "least_change_taken_as_resolved": "17%"}}}, "atoms_in_the_cell": {"Hf": 31, "La": 4, "N": 4, "O": 62}, "density_g_per_cm3": 8.907, "youngs_modulus_gpa": 122.354, "mean_coordination": 6.257, "mean_bond_length_angstrom": 2.157, "formation_energy_ev_per_atom": -3.609, "static_dielectric_constant": 20.29, "refractive_index": 2.104, "tauc_gap_ev": 4.628, "bulk_modulus_gpa": 86.02, "shear_modulus_gpa": 48.44, "electronic_dielectric_constant": 4.284, "hse06_gap_between_levels_at_gamma_ev": 4.81, "failures": [], "structure_from_the_learned_potential": {"cubic_cell_side_angstrom": 11.072, "positions_angstrom": {"Hf": [[5.045, 1.309, 9.15], [2.912, 4.457, 1.016], [9.847, 2.433, 6.394], [1.533, 3.979, 4.861], [2.983, 9.826, 8.359], [8.527, 7.611, 7.924], [6.826, 3.693, 0.31], [0.633, 9.573, 2.659], [9.047, 5.943, 10.754], [11.012, 1.722, 3.092], [5.602, 6.337, 2.014], [9.854, 1.983, 10.397], [4.719, 4.416, 4.987], [7.16, 3.99, 7.693], [10.49, 10.641, 7.717], [9.547, 9.748, 11.043], [10.58, 5.002, 8.051], [4.933, 5.998, 9.992], [4.58, 9.403, 0.58], [1.986, 0.096, 5.04], [3.005, 7.465, 3.522], [6.265, 9.331, 3.738], [2.73, 4.848, 8.23], [9.101, 10.717, 4.897], [1.689, 0.691, 0.606], [0.101, 5.948, 2.753], [4.959, 7.43, 6.57], [8.773, 7.705, 2.739], [1.906, 1.799, 8.463], [5.629, 0.851, 5.981], [6.929, 0.645, 0.862]], "La": [[7.925, 3.758, 3.719], [4.273, 1.604, 2.777], [0.635, 7.852, 6.154], [1.32, 7.306, 10.751]], "N": [[6.64, 2.37, 1.858], [1.553, 0.437, 2.907], [3.005, 5.43, 10.277], [0.384, 9.899, 0.62]], "O": [[6.985, 0.063, 4.768], [5.34, 9.003, 5.37], [0.678, 1.382, 9.988], [11.0, 1.976, 1.116], [2.395, 0.322, 7.064], [10.068, 6.989, 1.135], [10.075, 10.834, 3.105], [6.619, 7.722, 7.651], [3.218, 3.625, 3.665], [9.088, 8.037, 9.845], [5.925, 4.873, 3.421], [8.292, 3.707, 6.043], [3.593, 5.968, 2.252], [5.983, 5.06, 6.486], [3.996, 0.447, 4.836], [0.005, 4.088, 6.232], [9.378, 9.127, 6.936], [1.13, 3.683, 8.627], [9.358, 3.122, 8.397], [8.248, 9.029, 4.245], [5.819, 10.606, 2.164], [6.212, 2.164, 7.572], [4.282, 6.234, 8.13], [8.474, 5.609, 8.72], [3.05, 0.507, 9.679], [0.162, 1.423, 7.465], [7.402, 5.689, 0.948], [9.388, 1.825, 4.407], [10.611, 8.005, 3.598], [0.957, 9.39, 8.317], [2.871, 2.426, 0.954], [6.826, 7.412, 3.173], [8.866, 0.641, 0.543], [3.704, 2.819, 8.643], [3.039, 4.21, 6.265], [6.205, 4.508, 9.476], [8.934, 0.623, 6.686], [6.677, 1.963, 10.273], [5.621, 10.773, 10.583], [10.831, 5.714, 9.932], [4.582, 8.356, 2.55], [4.919, 10.97, 7.746], [9.546, 11.059, 9.424], [9.205, 5.731, 3.274], [3.263, 8.439, 7.001], [8.26, 9.153, 1.363], [1.444, 6.091, 4.334], [8.905, 3.781, 11.038], [0.155, 3.869, 3.316], [5.598, 2.579, 4.909], [1.119, 5.245, 1.199], [9.915, 6.558, 6.874], [1.304, 6.168, 7.757], [0.082, 10.384, 5.598], [1.6, 7.758, 2.051], [5.416, 7.456, 0.211], [4.17, 6.486, 4.931], [1.075, 1.972, 4.952], [2.071, 9.141, 4.311], [3.285, 10.691, 1.216], [5.049, 4.67, 0.697], [3.324, 8.788, 10.118]]}}, "structure_relaxed_by_dft": {"cubic_cell_side_angstrom": 10.999, "positions_angstrom": {"Hf": [[5.017, 1.291, 9.106], [2.907, 4.419, 1.0], [9.815, 2.422, 6.277], [1.515, 3.968, 4.816], [2.999, 9.731, 8.282], [8.424, 7.56, 7.886], [6.772, 3.664, 0.3], [0.75, 9.527, 2.528], [8.965, 5.918, 10.697], [10.974, 1.732, 3.003], [5.576, 6.273, 2.049], [9.789, 1.965, 10.312], [4.713, 4.38, 5.031], [7.163, 3.923, 7.675], [10.423, 10.592, 7.701], [9.378, 9.703, 10.976], [10.484, 4.979, 8.001], [4.908, 6.045, 9.889], [4.538, 9.281, 0.6], [1.981, 0.105, 4.989], [2.982, 7.402, 3.515], [6.229, 9.287, 3.702], [2.684, 4.819, 8.203], [9.077, 10.675, 4.817], [1.749, 0.696, 0.536], [0.136, 5.961, 2.7], [4.928, 7.394, 6.528], [8.725, 7.702, 2.743], [1.889, 1.78, 8.402], [5.642, 0.762, 5.962], [6.878, 0.606, 0.887]], "La": [[7.941, 3.803, 3.662], [4.335, 1.688, 2.856], [0.578, 7.829, 6.106], [1.281, 7.308, 10.609]], "N": [[6.608, 2.341, 1.866], [1.633, 0.522, 2.842], [2.997, 5.426, 10.21], [0.276, 9.791, 0.548]], "O": [[6.968, 0.109, 4.622], [5.415, 9.025, 5.416], [0.643, 1.216, 9.862], [0.014, 2.014, 1.025], [2.378, 0.33, 7.014], [9.968, 7.008, 1.118], [10.111, 10.776, 3.06], [6.495, 7.679, 7.754], [3.192, 3.634, 3.63], [8.949, 7.975, 9.803], [5.879, 4.792, 3.424], [8.247, 3.695, 5.98], [3.562, 5.918, 2.238], [5.985, 5.046, 6.473], [3.988, 0.428, 4.842], [0.02, 4.096, 6.202], [9.328, 9.066, 6.951], [1.082, 3.642, 8.621], [9.258, 3.102, 8.307], [8.214, 8.979, 4.256], [5.62, 10.569, 2.151], [6.192, 2.1, 7.54], [4.207, 6.192, 8.03], [8.402, 5.567, 8.674], [3.027, 0.474, 9.648], [0.152, 1.439, 7.406], [7.383, 5.609, 1.026], [9.328, 1.829, 4.315], [10.587, 8.017, 3.54], [0.965, 9.32, 8.294], [2.972, 2.352, 0.876], [6.803, 7.342, 3.224], [8.832, 0.688, 0.593], [3.678, 2.802, 8.61], [3.005, 4.164, 6.235], [6.148, 4.505, 9.403], [8.875, 0.625, 6.61], [6.659, 1.925, 10.217], [5.498, 10.732, 10.561], [10.743, 5.679, 9.887], [4.59, 8.269, 2.581], [4.88, 10.845, 7.722], [9.376, 0.002, 9.359], [9.182, 5.76, 3.277], [3.208, 8.389, 6.861], [8.051, 9.22, 1.422], [1.447, 6.07, 4.328], [8.845, 3.753, 10.952], [0.134, 3.874, 3.278], [5.533, 2.527, 4.934], [1.102, 5.173, 1.155], [9.796, 6.509, 6.806], [1.263, 6.153, 7.749], [0.092, 10.322, 5.59], [1.585, 7.633, 2.018], [5.458, 7.422, 0.261], [4.193, 6.447, 4.884], [1.006, 1.97, 4.928], [2.099, 9.113, 4.254], [2.886, 10.113, 1.162], [5.023, 4.664, 0.681], [3.458, 8.586, 9.915]]}}, "run_times": ["melt and quench on the learned potential PET-MAD-S 1.6 (with VASP's single points, to correct its pressure), 6 runs (99 to 101 atoms): 6,794 to 8,739 s each on 4 vCPUs (AMD EPYC).", "r²SCAN+rVV10 relaxation in VASP, 6 runs (99 to 101 atoms): 507 to 7,673 s each on 16 vCPUs (AMD EPYC).", "r²SCAN response to a field in VASP, 4 runs (99 to 101 atoms): 1,934 to 3,340 s each on 16 vCPUs (AMD EPYC).", "r²SCAN+rVV10 force constants in VASP, 4 runs (99 to 101 atoms): 767 to 1,514 s each on 16 vCPUs (AMD EPYC, Intel Xeon).", "r²SCAN+rVV10 elastic constants in VASP, 6 runs (99 to 101 atoms): 1,106 to 1,808 s each on 16 vCPUs (AMD EPYC, Intel Xeon).", "HSE06 levels in VASP, 4 runs (99 to 101 atoms): 192 to 470 s each on 16 vCPUs (AMD EPYC).", "r²SCAN optical spectrum in VASP, 4 runs (99 to 101 atoms): 657 to 1,024 s each on 16 vCPUs (AMD EPYC, Intel Xeon)."]}